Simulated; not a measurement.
{"series": "Ions by the loss of NH2 from MH2(NH2)2, in the gas", "what_changes": "the central atom, M", "about": "These values are gathered from the members' own records, and the series may have further members that aren't given here. A pair of members is compared in the methods that have both. The methods disagree on it if two put it in opposite orders, each by more than any stated margin, and it's otherwise too close to tell if one is within that margin. Signs are counted likewise. A percentage is null where the mean size is within the margin. Agreement between methods doesn't show that they're right.", "quantities": [{"quantity": "the threshold at 0 K of dissociative attachment, with the electron on what is lost, in eV", "methods_and_checks": ["A threshold is the least energy that an electron has to bring for the parts at rest, with no barrier or resonance calculated, and a negative one means that the step gives out energy. Single points in PySCF, in a triple-zeta basis with diffuse functions (quadruple zeta for CCSD(T)), on ωB97X-D3(BJ) structures, with a shared spin–orbit shift and, unless the value is vertical, zero-point energy. A member may never have been made. Each ion has the lowest form that any start reached. Other isomers weren't searched for, and may lie lower. Thresholds of attachment aren't checked against measurements."], "members": [{"member": "e⁻ + SiH2(NH2)2 → SiH2(NH2) + NH2⁻", "ωB97M-V": 3.93, "PBE0-D3(BJ)": 3.82, "r²SCAN-D4": 3.71, "B2GP-PLYP-D3(BJ)": 3.86, "CCSD(T)": 3.84}, {"member": "e⁻ + GeH2(NH2)2 → GeH2(NH2) + NH2⁻", "ωB97M-V": 2.9, "PBE0-D3(BJ)": 2.91, "r²SCAN-D4": 2.79, "B2GP-PLYP-D3(BJ)": 2.94, "CCSD(T)": 2.92}, {"member": "e⁻ + SnH2(NH2)2 → SnH2(NH2) + NH2⁻", "ωB97M-V": 2.46, "PBE0-D3(BJ)": 2.45, "r²SCAN-D4": 2.33, "B2GP-PLYP-D3(BJ)": 2.46, "CCSD(T)": 2.46}], "agreement": {"margin": 0.05, "all methods": {"on_each_member's_sign": {"agree": 3, "disagree": 0}, "on_each_pair's_order": {"agree": 3, "disagree": 0}}, "PBE0-D3(BJ) against ωB97M-V": {"on_each_member's_sign": {"agree": 3, "disagree": 0}, "on_each_pair's_order": {"agree": 3, "disagree": 0}, "mean_difference": -0.0367, "mean_absolute_difference_as_percent_of_the_mean_size": 1.4, "mean_absolute_difference_in_changes_between_members_as_percent_of_their_mean_size": 8.2}, "r²SCAN-D4 against ωB97M-V": {"on_each_member's_sign": {"agree": 3, "disagree": 0}, "on_each_pair's_order": {"agree": 3, "disagree": 0}, "mean_difference": -0.153, "mean_absolute_difference_as_percent_of_the_mean_size": 5.0, "mean_absolute_difference_in_changes_between_members_as_percent_of_their_mean_size": 7.5}, "B2GP-PLYP-D3(BJ) against ωB97M-V": {"on_each_member's_sign": {"agree": 3, "disagree": 0}, "on_each_pair's_order": {"agree": 3, "disagree": 0}, "mean_difference": -0.01, "mean_absolute_difference_as_percent_of_the_mean_size": 1.2, "mean_absolute_difference_in_changes_between_members_as_percent_of_their_mean_size": 7.5}, "CCSD(T) against ωB97M-V": {"on_each_member's_sign": {"agree": 3, "disagree": 0}, "on_each_pair's_order": {"agree": 3, "disagree": 0}, "mean_difference": -0.0233, "mean_absolute_difference_as_percent_of_the_mean_size": 1.2, "mean_absolute_difference_in_changes_between_members_as_percent_of_their_mean_size": 7.5}}}, {"quantity": "the threshold at 0 K of dissociative ionisation, in eV", "methods_and_checks": ["A threshold is the least energy that an electron has to bring for the parts at rest, with no barrier or resonance calculated, and a negative one means that the step gives out energy. Single points in PySCF, in a triple-zeta basis with diffuse functions (quadruple zeta for CCSD(T)), on ωB97X-D3(BJ) structures, with a shared spin–orbit shift and, unless the value is vertical, zero-point energy. A member may never have been made. Each ion has the lowest form that any start reached. Other isomers weren't searched for, and may lie lower. The check that follows covers only the members that are marked as within it. On 16 measured thresholds of dissociative ionisation (of halomethanes, three hydrides and three carbonyls), ωB97M-V is off by a mean of 0.25 eV (2.1%), which passes the limit of 3% that was set beforehand, as do its trends."], "members": [{"member": "e⁻ + SiH2(NH2)2 → SiH2(NH2)⁺ + NH2 + 2 e⁻", "ωB97M-V": 11.18, "PBE0-D3(BJ)": 11.15, "r²SCAN-D4": 11.1, "B2GP-PLYP-D3(BJ)": 11.13, "CCSD(T)": 11.22}, {"member": "e⁻ + GeH2(NH2)2 → GeH2(NH2)⁺ + NH2 + 2 e⁻", "ωB97M-V": 10.38, "PBE0-D3(BJ)": 10.34, "r²SCAN-D4": 10.29, "B2GP-PLYP-D3(BJ)": 10.36, "CCSD(T)": 10.45}, {"member": "e⁻ + SnH2(NH2)2 → SnH2(NH2)⁺ + NH2 + 2 e⁻", "ωB97M-V": 10.03, "PBE0-D3(BJ)": 9.94, "r²SCAN-D4": 9.91, "B2GP-PLYP-D3(BJ)": 9.99, "CCSD(T)": 10.09}], "agreement": {"margin": 0.05, "all methods": {"on_each_member's_sign": {"agree": 3, "disagree": 0}, "on_each_pair's_order": {"agree": 3, "disagree": 0}}, "PBE0-D3(BJ) against ωB97M-V": {"on_each_member's_sign": {"agree": 3, "disagree": 0}, "on_each_pair's_order": {"agree": 3, "disagree": 0}, "mean_difference": -0.0533, "mean_absolute_difference_as_percent_of_the_mean_size": 0.5, "mean_absolute_difference_in_changes_between_members_as_percent_of_their_mean_size": 5.2}, "r²SCAN-D4 against ωB97M-V": {"on_each_member's_sign": {"agree": 3, "disagree": 0}, "on_each_pair's_order": {"agree": 3, "disagree": 0}, "mean_difference": -0.0967, "mean_absolute_difference_as_percent_of_the_mean_size": 0.9, "mean_absolute_difference_in_changes_between_members_as_percent_of_their_mean_size": 3.5}, "B2GP-PLYP-D3(BJ) against ωB97M-V": {"on_each_member's_sign": {"agree": 3, "disagree": 0}, "on_each_pair's_order": {"agree": 3, "disagree": 0}, "mean_difference": -0.0367, "mean_absolute_difference_as_percent_of_the_mean_size": 0.3, "mean_absolute_difference_in_changes_between_members_as_percent_of_their_mean_size": 2.6}, "CCSD(T) against ωB97M-V": {"on_each_member's_sign": {"agree": 3, "disagree": 0}, "on_each_pair's_order": {"agree": 3, "disagree": 0}, "mean_difference": 0.0567, "mean_absolute_difference_as_percent_of_the_mean_size": 0.5, "mean_absolute_difference_in_changes_between_members_as_percent_of_their_mean_size": 2.6}}}, {"quantity": "the threshold at 0 K of dissociative attachment, with the electron on what remains, in eV", "methods_and_checks": ["A threshold is the least energy that an electron has to bring for the parts at rest, with no barrier or resonance calculated, and a negative one means that the step gives out energy. Single points in PySCF, in a triple-zeta basis with diffuse functions (quadruple zeta for CCSD(T)), on ωB97X-D3(BJ) structures, with a shared spin–orbit shift and, unless the value is vertical, zero-point energy. A member may never have been made. Each ion has the lowest form that any start reached. Other isomers weren't searched for, and may lie lower. Thresholds of attachment aren't checked against measurements."], "members": [{"member": "e⁻ + SiH2(NH2)2 → SiH2(NH2)⁻ + NH2", "ωB97M-V": 3.57, "PBE0-D3(BJ)": 3.49, "r²SCAN-D4": 3.44, "B2GP-PLYP-D3(BJ)": 3.66, "CCSD(T)": 3.57}, {"member": "e⁻ + GeH2(NH2)2 → GeH2(NH2)⁻ + NH2", "ωB97M-V": 2.16, "PBE0-D3(BJ)": 2.15, "r²SCAN-D4": 2.03, "B2GP-PLYP-D3(BJ)": 2.27, "CCSD(T)": 2.24}, {"member": "e⁻ + SnH2(NH2)2 → SnH2(NH2)⁻ + NH2", "ωB97M-V": 1.36, "PBE0-D3(BJ)": 1.3, "r²SCAN-D4": 1.17, "B2GP-PLYP-D3(BJ)": 1.36, "CCSD(T)": 1.36}], "agreement": {"margin": 0.05, "all methods": {"on_each_member's_sign": {"agree": 3, "disagree": 0}, "on_each_pair's_order": {"agree": 3, "disagree": 0}}, "PBE0-D3(BJ) against ωB97M-V": {"on_each_member's_sign": {"agree": 3, "disagree": 0}, "on_each_pair's_order": {"agree": 3, "disagree": 0}, "mean_difference": -0.05, "mean_absolute_difference_as_percent_of_the_mean_size": 2.1, "mean_absolute_difference_in_changes_between_members_as_percent_of_their_mean_size": 3.2}, "r²SCAN-D4 against ωB97M-V": {"on_each_member's_sign": {"agree": 3, "disagree": 0}, "on_each_pair's_order": {"agree": 3, "disagree": 0}, "mean_difference": -0.15, "mean_absolute_difference_as_percent_of_the_mean_size": 6.3, "mean_absolute_difference_in_changes_between_members_as_percent_of_their_mean_size": 2.7}, "B2GP-PLYP-D3(BJ) against ωB97M-V": {"on_each_member's_sign": {"agree": 3, "disagree": 0}, "on_each_pair's_order": {"agree": 3, "disagree": 0}, "mean_difference": 0.0667, "mean_absolute_difference_as_percent_of_the_mean_size": 2.8, "mean_absolute_difference_in_changes_between_members_as_percent_of_their_mean_size": 5.0}, "CCSD(T) against ωB97M-V": {"on_each_member's_sign": {"agree": 3, "disagree": 0}, "on_each_pair's_order": {"agree": 3, "disagree": 0}, "mean_difference": 0.0267, "mean_absolute_difference_as_percent_of_the_mean_size": 1.1, "mean_absolute_difference_in_changes_between_members_as_percent_of_their_mean_size": 3.6}}}]}